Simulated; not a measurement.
{"formula": "K3Nb3Si2O13", "space_group": "P-62c", "property": "lattice thermal conductivity", "of": {"temperature_K": 300}, "method": {"name": "harmonic phonons by finite displacements in r²SCAN", "program": "Our DFT code for the forces and phonopy 4.13 for the interpolation, with our own scripts for the force constants and sums", "known_error": "In our tests of r²SCAN, 11 of 136 crystals with a measured structure had an imaginary mode, and in 7 crystals whose lowest mode was at 20i to 73i cm⁻¹, VASP's lay within 9 cm⁻¹ of it."}, "notes": ["The remaining notes are on the crystal's structure and ground state.", "A real form can lie above another if it is made at high pressure or temperature. DFT can also misrank two forms, as r²SCAN puts rutile above anatase, and hcp Co above bcc.", "The gap in r²SCAN is typically 20 to 30% too narrow, by our tests."], "caution": "Some of these results are doubtful; see the notes after them.", "values": {"conductivity_W_per_m_K": null}, "structure": {"cell": {"a": 9.117, "c": 7.828}, "sites": [["K", "6h", 0.4143, 0.0284, 0.25], ["Nb", "6g", 0.7622, 0, 0], ["Si", "4f", "1/3", "2/3", 0.0427], ["O", "2c", "1/3", "2/3", 0.25], ["O", "6g", 0.1758, 0, 0], ["O", "6h", 0.0148, 0.7544, 0.25], ["O", "12i", 0.1809, 0.6937, 0.5221]], "relaxed_in": "r²SCAN", "starting_structure": "a measured one from the Crystallography Open Database"}, "ground_state": {"method": "r²SCAN", "program": "our DFT code", "energy_above_hull_meV_per_atom": 7, "magnetic_order": "none"}, "notes_on_the_results": {"notes": ["No conductivity was calculated, since the Boltzmann equation needs every phonon to be real.", "There are imaginary modes at 2 of the 4 wavevectors that were calculated. The lowest calculated mode is 207i cm⁻¹ at Γ. It has 48% of its kinetic energy on Nb and 47% on O, and moves the atoms mostly along c. O moves furthest. So the crystal would distort at 0 K, unless zero-point motion prevents it. Heat can make such a structure stable, which harmonic phonons can't show.", "The remaining notes are on the crystal's structure and ground state.", "The crystal lies 7 meV per atom above another structure of this formula, one built by analogy with a form of K₃U₃Si₂O₁₃, in space group P31c."]}, "run_times": {"this_property": ["Our DFT code, r²SCAN single point (42 atoms, 48 k-points): 30 s on 4 vCPUs (AMD EPYC).", "Our DFT code, r²SCAN single point, 103 runs: from 16 s (42 atoms, 48 k-points) to 2.2 min (84 atoms, 24 k-points) on 16 vCPUs, summing to 97 min.", "Our DFT code, r²SCAN DFPT permittivity and Born charges with their ground state (42 atoms, 36 k-points, further k-points of its own for the field's response): 24 s on 16 vCPUs (AMD EPYC).", "phonopy, phonon spectrum and thermal properties from given force constants (42 atoms): 8 s on 4 vCPUs (AMD EPYC).", "phonopy, phonon density of states from given force constants (42 atoms): 3 s on 4 vCPUs (AMD EPYC).", "Together these used 26 vCPU-hours."]}}